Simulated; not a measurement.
{"formula": "Na3Ac2(BO3)3", "space_group": "Amm2", "property": "relaxed structure and formation energy", "method": {"name": "r²SCAN", "program": "dft", "known_error": "On oxides and halides in our tests, it missed measured formation enthalpies by 0.07 eV per atom and volumes by 1% on average."}, "notes": ["A learned potential took the relaxation's first steps, and DFT finished it. No distortion of lower symmetry was looked for, except any that an order of spins or orbitals brings, so the crystal may be unstable against one.", "The values with spin–orbit coupling rest on a further run, with no atom moved. All the others leave it out.", "The hull is built from a list of measured and predicted phases of these elements, in the same method. Most of those were relaxed by a learned potential and then loosely by DFT, which in a few left the potential's cell as it was.", "A label such as Na1 counts that element's sites, in the structure's order.", "The formation energy is relative to bcc Na, fcc Ac, α-rhombohedral B and O₂ molecules.", "Our list of phases has no other structure of this formula, so none was compared.", "Actinium has no stable isotope, so this crystal is radioactive.", "The gap in r²SCAN is typically 20 to 30% too narrow, by our tests."], "structure": {"cell": {"a": 5.209, "b": 11.56, "c": 7.604}, "sites": [["Na", "2a", 0, 0, 0], ["Na", "2a", 0, 0, 0.4025], ["Na", "2b", 0.5, 0, 0.6377], ["Ac", "4e", 0.5, 0.2136, 0.254], ["B", "2b", 0.5, 0, 0.0187], ["B", "4d", 0, 0.2102, 0.5749], ["O", "2b", 0.5, 0, 0.2019], ["O", "4d", 0, 0.1819, 0.1559], ["O", "4e", 0.5, 0.1029, 0.931], ["O", "8f", 0.2304, 0.1555, 0.5394]], "relaxed_in": "r²SCAN", "before_relaxation": {"source": "a guess, made by putting other elements into another crystal's structure, and relaxing or resizing it with learned potentials", "space_group": "Amm2", "cell": {"a": 5.228, "b": 11.555, "c": 7.526}, "sites": [["Na", "2a", 0, 0, 0], ["Na", "2a", 0, 0, 0.4023], ["Na", "2b", 0.5, 0, 0.6392], ["Ac", "4e", 0.5, 0.2133, 0.2553], ["B", "2b", 0.5, 0, 0.0162], ["B", "4d", 0, 0.2114, 0.5714], ["O", "2b", 0.5, 0, 0.2012], ["O", "4d", 0, 0.1809, 0.1516], ["O", "4e", 0.5, 0.1027, 0.9278], ["O", "8f", 0.2299, 0.1566, 0.5362]]}}, "values": {"formation_energy_eV_per_atom": -2.856, "energy_above_hull_meV_per_atom": 6, "cohesive_energy_eV_per_atom": 6.06, "band_gap_eV": 4.12, "gap_is_direct": true, "least_direct_gap_eV": 4.12, "density_g_per_cm3": 5.07, "volume_Å3_per_atom": 13.47, "magnetic_order": "none", "formation_energy_with_spin_orbit_eV_per_atom": -2.854, "band_gap_with_spin_orbit_eV": 4.11, "least_direct_gap_with_spin_orbit_eV": 4.11, "dimensions_of_bonding": 3, "is_polar": true, "nearest_neighbours_Å": {"B–O": 1.36, "Na–O": 2.4, "Ac–O": 2.5}, "neighbours": {"Na1": "8 O (2 at 2.41, 4 at 2.91 and 2 at 3.02 Å, the nearest two 121° apart)", "Na2": "8 O (4 at 2.40, 2 at 2.82 and 2 at 3.02 Å)", "Na3": "6 O (4 at 2.40 and 2 at 2.53 Å) [distorted NaO₆ trigonal prism]", "Ac": "9 O at 2.50 to 2.77 Å", "B1 and B2": "3 O at 1.36 to 1.39 Å", "O1": "1 B at 1.39 Å, 2 Ac at 2.50 Å and 4 Na at 3.02 Å", "O2": "1 B at 1.39 Å, 2 Na at 2.41 and 2.82 Å and 2 Ac at 2.73 Å", "O3": "1 B at 1.36 Å, 2 Ac at 2.51 and 2.77 Å and 3 Na (1 at 2.53 and 2 at 2.91 Å)", "O4": "1 B at 1.38 Å, 2 Na at 2.40 Å and 2 Ac at 2.63 and 2.67 Å"}, "shortest_distances_of_other_pairs_Å": {"Na–B": 2.61, "Ac–B": 3.05, "Na–Na": 3.06, "Na–Ac": 3.43, "Ac–Ac": 3.89}, "lowest_mixture_of_other_formulas": [{"formula": "AcBO3", "space_group": "Pnma", "share_of_atoms": 0.588, "formation_energy_eV_per_atom": -3.366, "structure_is_by_analogy": true}, {"formula": "Na3BO3", "space_group": "P2_1/c", "share_of_atoms": 0.412, "formation_energy_eV_per_atom": -2.142, "structure_is_from": "the Materials Project"}], "energy_above_that_mixture_meV_per_atom": 6}, "notes_on_the_results": {"notes": ["Through its 8 O, Na1 shares faces with 3 Na, 4 Ac and 2 B, edges with 2 Na, and corners with 2 Na, 4 Ac and 2 B. Through its 8 O, Na2 shares faces with 1 Na and 4 Ac, edges with 2 Na and 2 B, and corners with 4 Na, 4 Ac and 4 B. Through its 6 O, Na3 shares faces with 2 Ac, edges with 4 Na, 2 Ac and 1 B, and corners with 2 Ac and 4 B. Through its 9 O, Ac shares faces with 5 Na and 2 Ac, edges with 1 Na and 3 B, and corners with 5 Na, 3 Ac and 3 B. Through its 3 O, B1 shares faces with 2 Na, edges with 1 Na and 2 Ac, and corners with 2 Na and 2 Ac. Through its 3 O, B2 shares edges with 1 Na and 2 Ac, and corners with 4 Na and 2 Ac.", "The relaxed crystal is itself among the listed phases, one built by analogy with a form of Na₃La₂B₃O₉.", "No moments survive from a start with parallel spins.", "The band gap is direct, at Γ."]}, "run_times": {"relaxation_and_ground_state": ["The learned potential PET-MAD, first guess at the structure, which DFT may not use (17 atoms): 19 s on 4 vCPUs (AMD EPYC).", "r²SCAN single point, 3 runs (17 atoms): from 14 s (24 k-points) to 97 s (54 k-points, spin-polarised) on 4 vCPUs (Intel Xeon), summing to 2.9 min.", "r²SCAN relaxation (17 atoms, 54 k-points, 10 steps): 4.6 min on 4 vCPUs (Intel Xeon).", "r²SCAN single point with band energies (17 atoms, 54 k-points, bands at 70 k-points): 32 s on 16 vCPUs (Intel Xeon).", "r²SCAN single point with band energies (17 atoms, 54 k-points, bands at 10 k-points): 23 s on 4 vCPUs (Intel Xeon).", "r²SCAN+SOC single point with band energies (17 atoms, 24 k-points, bands at 10 k-points): 47 s on 16 vCPUs (Intel Xeon).", "Together these used 54 vCPU-minutes."]}}